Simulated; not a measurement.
{"formula": "Ag5(BF4)F4", "space_group": "I-4", "property": "electric field gradients and quadrupole couplings", "method": {"name": "r²SCAN", "program": "dft", "known_error": "In our tests on 74 crystals, 83 quadrupole couplings of various elements lay typically 10% from the measured ones, and within 25% four times in five, though small ones can be far off."}, "notes": ["The gradients are for atoms at rest. Vzz is the tensor's principal value of largest size. A coupling is the size of eQVzz/h, for the isotope's tabulated quadrupole moment Q (Stone, IAEA, INDC(NDS)-0833, 2021). A site's number counts its element's sites in the structure's order.", "The remaining notes are on the crystal's structure and ground state.", "r²SCAN puts Cu's and Ag's filled d levels too high, so such a compound's gap is typically 1 to 2 eV too narrow, and can close."], "caution": "Some of these results are doubtful; see the notes after them.", "structure": {"cell": {"a": 6.913, "c": 8.587}, "sites": [["Ag", "2a", 0, 0, 0], ["Ag", "8g", 0.1287, 0.2877, 0.608], ["B", "2c", 0, 0.5, 0.25], ["F", "8g", 0.0031, 0.6673, 0.3414], ["F", "8g", 0.1268, 0.2832, 0.8854]], "relaxed_in": "r²SCAN", "starting_structure": "a calculated one from the Alexandria database"}, "values": {"sites": {"Ag1": {"Vzz_1e21_V_per_m2": 6.57, "asymmetry": 0.0}, "Ag2": {"Vzz_1e21_V_per_m2": 6.04, "asymmetry": 0.39}, "B": {"Vzz_1e21_V_per_m2": 0.077, "asymmetry": 0.0, "Vzz_axis": "along c", "isotope": "11B", "quadrupole_coupling_size_MHz": 0.075, "highest_NQR_line_MHz": 0.038}, "F1": {"Vzz_1e21_V_per_m2": 14.9, "asymmetry": 0.16}, "F2": {"Vzz_1e21_V_per_m2": -4.0, "asymmetry": 0.91}}}, "ground_state": {"method": "r²SCAN", "program": "dft", "energy_above_hull_meV_per_atom": 88, "magnetic_order": "none"}, "notes_on_the_results": {"notes": ["By Löwdin's projections, B's p orbital along the axis of Vzz holds 0.52 electrons, and the two across it 0.52 each on average. These counts move charge from anions to cations, so they compare only between sites with like neighbours, and to about 0.03 electron. In our tests an imbalance of under 0.2 electron followed the gradient poorly.", "Where the asymmetry is near 1, Vzz's sign and axis say little."]}, "run_times": {"this_property": ["r²SCAN single point with electric field gradients (14 atoms, 192 k-points): 18 s on 4 vCPUs (AMD EPYC).", "r²SCAN single point (14 atoms, 192 k-points): 28 s on 4 vCPUs (AMD EPYC).", "Together these used 3.1 vCPU-minutes."]}}